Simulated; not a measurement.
{"fragment": "CH", "formula": "CH", "covered_by": "O*, 9 in the cell, or 8.1 a nm²", "face": "CoSi₂(111)", "about": "Part of a network of reactions for the thermal atomic layer deposition of CoSi2 on itself. The slab was cut from the crystal at rev-vdW-DF2's lattice (a = 5.349 Å), and is 10.7 Å thick, with its lowest 50% of atoms held and Si outermost. In rev-vdW-DF2 it had the lowest surface energy of 18 endings of 9 low-index faces that aren't polar, each in its smallest cell, at chemical potentials midway between those of the film's equilibria with its two neighbouring solids. In rev-vdW-DF2's tests of this slab with Cl, CO and an adatom, a finer k-mesh than the energies' moved an energy of adsorption by up to 0.02 eV (1.6%), a wider cell (where the site was the same) by 0.01 eV (1.2%), and more held layers by 0.09 eV (7.5%), where the percentages are of those energies' mean size.", "method": "Plane-wave PAW DFT in our DFT code. rev-vdW-DF2 made the structures and vibrations, from starts that learned potentials proposed, and r²SCAN+rVV10, optB88-vdW and RPBE are single points on those structures. optB88-vdW is close kin to rev-vdW-DF2, so their agreement shows little. RPBE has no dispersion, so it binds large fragments too weakly, to the slab and to each other. A star marks what is adsorbed. Energies are electronic, with no zero-point energy unless they say so. PET-MAD ran with D3 dispersion. The slab is Co36Si72, with its lowest 54 atoms held, in a cell of 1.12 nm² by 25 Å, with a dipole correction. Its k-mesh is 2×2 shifted for structures and 3×3 shifted for energies, which are extrapolated from a Gaussian smearing of 0.2 eV. Each energy had a search for lower electronic states. rev-vdW-DF2's also tested for a magnet, and the other methods have spin only where it found one. In a bond or a structure the slab's atoms are marked (s) and the layer's (l), and z is from the slab's highest atom under the layer alone. Atoms count as bonded within 1.22 times the sum of their covalent radii plus 0.1 Å, and hollows of different stacking aren't told apart. Wavenumbers are with the slab held still, so by the reduced mass the stretch of a bond to one of its atoms is too low, by up to about half where that atom is much the lighter. The layer is held still too, so the stretch of a heavy atom's bond to one of its light atoms can be several times too low. The layer's copies are spectators, and whatever the equation names is added to them. Every structure has that same count, which stay whole on the slab but are arranged anew, and its energy is taken against the layer alone, as its own search arranged it, which needn't be the lowest way. What is added can squeeze the spectators into the rest of a small cell, which can cost more than on a wide face at this coverage. Only a metal atom that is added, bare or in a complex, may bond to spectators, and not if one of its ligands is their like. Any other bond to one counts as another species, and so as another step. Whether such a layer would form, or last at a process's temperature, isn't tested here.", "the_layer_alone_in_rev-vdW-DF2": {"copies_by_their_bonds": {"O to 1 Co and 1 Si": 4, "O to 1 Co and 2 Si": 3, "O to 2 Si": 2}, "it_rebuilds_the_face": "It moves atoms of the slab by up to about 1.4 Å."}, "known_errors": ["Against 9 binding energies of H, O and small molecules on Ru, Rh and Ir, derived from measurements, the mean absolute error was 0.33 eV (29% of the mean size) in rev-vdW-DF2, 0.49 (43%) in r²SCAN+rVV10, 0.33 (29%) in optB88-vdW and 0.29 (25%) in RPBE. In rev-vdW-DF2, all of them were too strong. RPBE's error is mostly that of NH₃ and two alkanes, which it binds too weakly or not at all. In rev-vdW-DF2, 7 differences between them of over 0.2 eV (0.61 on average) were 25% off, and 100% had the right sign. So rev-vdW-DF2 missed our pass mark (0.2 eV and 25%, with differences under 50% off and 85% right in sign). Trends between faces are barely tested. No measured case had a halogen, a precursor or a large ligand, or was on Mo or a compound.", "That check is of clean faces. Among spectators only two values were checked, water's binding among O on Ru and CO's barrier to burning among O on Rh (with 0.44 of a layer, against the measured 0.5), and the mean absolute error was 0.18 eV (20% of the mean size) in rev-vdW-DF2, 0.33 (37%) in r²SCAN+rVV10, 0.18 (21%) in optB88-vdW and 0.27 (30%) in RPBE. These are too few for a pass.", "A lower arrangement may exist. A fragment that is no step's reactant has seldom had such a start.", "Of 161 random states and tops on covered faces, a search twice as long from another seed found one lower by over 0.1 eV for 29 (18%), by 1.12 eV at most, and only a higher one for 25. It found one for 1 of the 2 that had none.", "In 14 random cases with no spin in the narrower cells, VASP's r²SCAN+rVV10 gave the saddles' heights over their two ends within 0.008 eV of this program's on average (1.0% of their mean size), and 0.04 eV at worst."], "search": "The learned potential PET-MAD relaxed 65 starts, and then 64 changes to the lowest. Some were set aside, as one of the slab's atoms left its site (14 starts); it bonded to a spectator (13 starts). Another learned potential relaxed the lowest again. DFT relaxed 4 of the proposed structures.", "reaction": "CH4(g) → CH* + 1.5 H2(g)", "its_energy_eV": {"covered": {"r²SCAN+rVV10": 1.53, "optB88-vdW": 1.24, "RPBE": 1.71, "signs": "agree"}, "clean": {"rev-vdW-DF2": 1.89, "r²SCAN+rVV10": 1.9, "optB88-vdW": 1.95, "RPBE": 2.31}}, "rise_from_the_clean_face_eV": {"r²SCAN+rVV10": -0.37, "optB88-vdW": -0.71, "RPBE": -0.59, "signs": "agree"}, "in_rev-vdW-DF2": {"bonded": "C to 2 Co and 2 Si", "bonded_on_the_clean_face": "C to 2 Co and 2 Si", "bonds_to_the_slab_Å": {"C1–Si(s)": [1.84, 2.03], "C1–Co(s)": [2.0, 2.19]}, "own_bonds_Å": {"C1–H2": 1.1}, "bader_charge_e": -1.39, "bader_charges_e": {"C1": -1.45, "H2": 0.06}, "work_function_eV": {"the_layer_alone": 5.79, "with_it": 5.85}, "wavenumbers_cm-1": "365 451 700 911 1039 2949", "to_the_nearest_spectators_Å": ["H2–O(l) 2.52", "C1–O(l) 2.81", "H2–O(l) 2.93"], "structure_Å": "C1 0.00 0.00 -0.53; H2 0.12 0.62 0.38; Si(s) -0.03 1.31 -2.07; Co(s) 1.81 0.10 -1.75; Co(s) -1.84 0.14 -1.31; Si(s) 0.85 -1.61 -0.27; O(l) 2.47 1.44 0.74; O(l) 2.01 -1.30 0.93; O(l) -0.86 3.38 0.40"}, "notes_on_the_results": {"doubts": ["CH*, with the layer, moves an atom of the slab by about 1.81 Å, so it doesn't simply lie on the face as that was cut.", "In rev-vdW-DF2 1 of 4 starts of CH* didn't stay as they were. The lowest of those moved an atom of the surface by 2.0 Å, 0.87 eV above the given state."]}, "run_times": ["a search for a fragment's layers with the learned potential PET-MAD (126 atoms): 4,763 s on 16 vCPUs (AMD EPYC).", "anneals by molecular dynamics, and relaxations with a learned potential, and not DFT (117 atoms): 65 s on one shared H100.", "relaxations with a learned potential, and not DFT, 2 runs (117 to 119 atoms): 2 s each on one shared H100.", "rev-vdW-DF2 relaxation of a slab in our DFT code, 9 runs (117 to 119 atoms): 71 to 394 s each on 16 vCPUs (AMD EPYC, Intel Xeon).", "rev-vdW-DF2 single point on a slab in our DFT code, with a search for lower electronic states, 5 runs (117 to 119 atoms): 34 to 481 s each on 16 vCPUs (AMD EPYC, Intel Xeon).", "a search for a fragment's poses with the learned potential PET-MAD (110 atoms): 240 s on 16 vCPUs (AMD EPYC).", "a search for a fragment's poses among spectators with the learned potential PET-MAD (119 atoms): 879 s on 16 vCPUs (Intel Xeon).", "r²SCAN+rVV10 single point on a slab in our DFT code, with a search for lower electronic states, 3 runs (117 to 119 atoms): 179 to 290 s each on 16 vCPUs (AMD EPYC, Intel Xeon).", "optB88-vdW single point on a slab in our DFT code, with a search for lower electronic states, 3 runs (117 to 119 atoms): 68 to 123 s each on 16 vCPUs (AMD EPYC, Intel Xeon).", "RPBE single point on a slab in our DFT code, with a search for lower electronic states, 3 runs (117 to 119 atoms): 58 to 131 s each on 16 vCPUs (AMD EPYC, Intel Xeon).", "rev-vdW-DF2 force constants of an adsorbate by finite differences in our DFT code (119 atoms): 604 s on 16 vCPUs (Intel Xeon)."]}